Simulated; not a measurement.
{"series": "The resistance of grain boundaries in RhAl (CsCl type): symmetric tilt about [-111]", "what_changes": "the tilt angle, which is 0° on (110). A member keeps its usual name, which may be another description of the same boundary.", "about": "These values are gathered from the members' own records, and the series may have further members that aren't given here. A pair of members is compared in the methods that have both. The methods disagree on it if two put it in opposite orders, each by more than any stated margin, and it's otherwise too close to tell if one is within that margin. Signs are counted likewise. A percentage is null where the mean size is within the margin. Agreement between methods doesn't show that they're right.", "quantities": [{"quantity": "the specific resistance at 300 K, in fΩ m²", "methods_and_checks": ["Landauer transmission from plane-wave DFT, in r²SCAN, PBEsol and LAK (the meta-GGA of Lebeda, Aschebrock and Kümmel), across one flat, ordered boundary that r²SCAN relaxed from potentials' proposals. The resistance leaves out the perfect crystals' ballistic one. We found no usable measurement of the resistance of a boundary or fault in such a compound. On elemental metals' clean boundaries this method missed its lab check, as in earlier studies, since real polycrystals resisted up to several times as much."], "members": [{"member": "Σ31 (651)[-111] symmetric tilt boundary, at 17.9°", "r²SCAN": 2.81, "PBEsol": 2.73, "LAK": 3.0}, {"member": "Σ21 (541)[-111] symmetric tilt boundary, at 21.8°", "r²SCAN": 3.74, "PBEsol": 3.63, "LAK": 3.99}, {"member": "Σ13 (431)[-111] symmetric tilt boundary, at 27.8°", "r²SCAN": 5.42, "PBEsol": 5.11, "LAK": 5.99}, {"member": "Σ39 (752)[-111] symmetric tilt boundary, at 32.2°", "r²SCAN": 4.84, "PBEsol": 4.62, "LAK": 5.26}, {"member": "Σ7 (321)[-111] symmetric tilt boundary, at 38.2°", "r²SCAN": 3.15, "PBEsol": 3.09, "LAK": 3.33}, {"member": "Σ19 (532)[-111] symmetric tilt boundary, at 46.8°", "note": "In the transmission's longer slab r²SCAN leaves a force of 0.14 eV/Å on a relaxed atom.", "r²SCAN": 3.36, "PBEsol": 3.23, "LAK": 3.56}, {"member": "Σ37 (743)[-111] symmetric tilt boundary, at 50.6°", "note": "The bicrystal in which it was searched was distorted even in its grains' middles, so thicker grains may have another form. In the transmission's longer slab r²SCAN leaves a force of 0.14 eV/Å on a relaxed atom.", "r²SCAN": 2.88, "PBEsol": 2.8, "LAK": 3.0}, {"member": "Σ3 (112)[1-10] symmetric tilt boundary, at 60°", "r²SCAN": 1.87, "PBEsol": 1.86, "LAK": 1.91}], "agreement": {"margin": 0.02, "all methods": {"on_each_member's_sign": {"agree": 8, "disagree": 0}, "on_each_pair's_order": {"agree": 27, "disagree": 0, "too_close_to_tell": 1}}, "PBEsol against r²SCAN": {"on_each_member's_sign": {"agree": 8, "disagree": 0}, "on_each_pair's_order": {"agree": 28, "disagree": 0}, "mean_difference": -0.125, "mean_absolute_difference_as_percent_of_the_mean_size": 3.6, "mean_absolute_difference_in_changes_between_members_as_percent_of_their_mean_size": 8.2}, "LAK against r²SCAN": {"on_each_member's_sign": {"agree": 8, "disagree": 0}, "on_each_pair's_order": {"agree": 27, "disagree": 0, "too_close_to_tell": 1}, "mean_difference": 0.246, "mean_absolute_difference_as_percent_of_the_mean_size": 7.0, "mean_absolute_difference_in_changes_between_members_as_percent_of_their_mean_size": 14.4}}}]}